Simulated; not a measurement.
{"formula": "Sr3TeS2", "space_group": "Immm", "property": "point defect", "of": {"defect": "S vacancy"}, "method": {"name": "r²SCAN+rVV10 supercell at one k-point, searched from several starting structures in PBEsol, corrected for its size, and set against HSE06's band edges", "program": "VASP 6.6.1, with our DFT code for the band edges and the permittivity, and pydefect 0.10.1 for the correction", "known_error": "Seven anion vacancies' levels were 0.6 eV from measured ones on average; formation energies were 0.5 eV off for Schottky and Frenkel pairs, nearly all in halides, and a like calculation of neutral oxygen vacancies was 0.8 eV off."}, "notes": ["Charges from +2 to 0 were calculated, in a supercell of 48 atoms whose images lie 10.8 Å apart. There, at one mean-value k-point, away from Γ, VASP relaxed six defect structures with PBEsol, and then, with r²SCAN+rVV10, the best at each charge that the defect held. A relaxation stops, often at its first step in the second functional, once it is predicted to gain under 4 meV more in the first or 8 meV in the second, and that gain is counted. One that runs out of steps may have up to 50 meV left. The size correction (after Kumagai and Oba) uses a static permittivity of 10.6 to 14.2 by axis.", "The remaining notes are on the crystal's structure and ground state.", "The gap in r²SCAN+rVV10 is typically 20 to 30% too narrow, by our tests.", "With spin–orbit coupling a gap in r²SCAN+rVV10 is usually too narrow, so it needn't be nearer the real one than the gap without."], "caution": "Some of these results are doubtful; see the notes after them.", "structure": {"cell": {"a": 4.384, "b": 6.296, "c": 13.246}, "sites": [["Sr", "2a", 0, 0, 0], ["Sr", "4i", 0, 0, 0.3176], ["Te", "2d", 0.5, 0, 0.5], ["S", "4j", 0.5, 0, 0.165]], "relaxed_in": "r²SCAN+rVV10", "starting_structure": "a calculated one from the Alexandria database"}, "values": {"host_band_gap_eV": 2.65, "stable_charges": [2, 1, 0], "further_charges_may_be_stable": true, "transition_levels": [{"charges": "+2/+1", "above_valence_band_eV": 1.01, "below_conduction_band_eV": 1.63}, {"charges": "+1/0", "above_valence_band_eV": 2.23, "below_conduction_band_eV": 0.42}], "formation_energy_with_fermi_level_at_valence_band_top_eV": {"+2": -2.89, "+1": -1.87, "0": 0.35}, "formation_energy_with_fermi_level_in_mid_gap_eV": -0.55, "growth_for_these_energies": {"favours_the_defect": "most", "chemical_potentials_from_elements_at_0_K_eV": {"S": -4.98}, "in_equilibrium_with": ["the phases into which the crystal would decompose, in its place", "elemental Sr", "solid SrS from the Materials Project"]}, "opposite_growth": {"chemical_potentials_from_elements_at_0_K_eV": {"S": -0.9}, "in_equilibrium_with": ["the phases into which the crystal would decompose, in its place", "elemental Te", "solid SrS from the Materials Project", "solid SrTe from the Materials Project"], "adds_to_formation_energy_eV": 4.08}, "unpaired_electrons": {"+2": 0, "+1": 1, "0": 0}, "capture_of_a_carrier": {"charge_before": 2, "captures": "electron", "zero_phonon_line_eV": 1.63, "relaxation_energy_eV": 0.51, "mean_phonon_energy_meV": 18, "huang_rhys_factor": 27.6, "classical_barrier_to_nonradiative_capture_eV": 0.62, "emission_peak_if_radiative_eV": 1.12, "emission_width_at_300_K_eV": 0.39}}, "ground_state": {"method": "r²SCAN+rVV10", "program": "our DFT code", "energy_above_hull_meV_per_atom": 55, "magnetic_order": "none"}, "notes_on_the_results": {"notes": ["Aligned by the mean electrostatic potential, HSE06's valence-band top lies 0.30 eV below r²SCAN+rVV10's, and its conduction-band bottom 0.19 eV above r²SCAN+rVV10's, whose gap is 2.16 eV with the supercell's settings. These values leave out spin–orbit coupling, which narrows the ground state's gap by 0.10 eV. Unless it is said below, a deep level stays put while those edges move, so its depth changes by that edge's shift.", "At a charge of +2, its 6 nearest Sr (at first 2.98 to 3.16 Å away) move about 0.25 Å outwards. At a charge of +1, with one unpaired electron and 57% of the atoms' spin on six Sr, its 6 nearest Sr (at first 2.98 to 3.16 Å away) move about 0.15 Å outwards. At a charge of 0, its 6 nearest Sr (at first 2.98 to 3.16 Å away) move by under 0.05 Å on average.", "These energies put the crystal 55 meV per atom above its competing phases of other formulas, so it is taken as level with them, which narrows the chemical potentials' range or fixes them.", "At a charge of +2 the defect can capture an electron from the conduction-band bottom, which frees 1.63 eV. The atoms then move, by 3.7 amu^½ Å in mass-weighted distance, and give 0.51 eV to phonons, so the emission peaks at 1.12 eV. Of that relaxation, 0.25 eV is the correction for the cell's size, mostly for the ions' polarisation beyond it. The motion and its forces are only those within the cell. By the forces that set off that motion, the phonons' mean energy is 18 meV, and so the Huang–Rhys factor is 28. That makes the band 0.23 eV wide at half its height in the cold, and 0.39 eV at 300 K. The two states' parabolas cross 0.62 eV up, which is the classical barrier to capture without light. Any error in HSE06's gap passes into these energies. Stiff modes rule the phonons' mean energy, so the Huang–Rhys factor is a lower bound. In our tests in GaN, this method's emission peaks were 0.15 to 0.9 eV too low.", "No run was made at a negative charge, since the search stops where PBEsol shows no level of the defect's own for more electrons, so such a state isn't ruled out.", "With the Fermi level less than 1.87 eV above the valence-band top its energy is below zero, so it would form until it had pushed the Fermi level back. No growth is in equilibrium with so unstable a crystal. Its own atoms' chemical potentials are on average 0.06 eV higher than those that are used, and one element's may be many times that, which would shift the formation energies, but not the levels.", "HSE06 often makes so wide a gap too narrow, by a few tenths of an eV or, in the widest, by over 2 eV, so levels may lie further from one edge or both than is given, and one just inside the true gap may be missed. The edges' error also passes into the formation energies of charged states, and of those with a shallow or localised carrier."]}, "run_times": {"this_property": ["Our DFT code, r²SCAN single point, 2 runs (6 atoms): 6 s (48 k-points) and 10 s (192 k-points) on 4 vCPUs (AMD EPYC).", "Our DFT code, r²SCAN single point with band energies, 3 runs (6 atoms): from 8 s (48 k-points, bands at 24 k-points) to 13 s (48 k-points, bands at 78 k-points) on 4 vCPUs, summing to 31 s.", "Our DFT code, HSE06 single point with band energies (6 atoms, 48 k-points, bands at 2 k-points): 45 s on 16 vCPUs (Intel Xeon).", "Our DFT code, r²SCAN DFPT Γ-point phonons, permittivity and Born charges with their ground state (6 atoms, 72 k-points, further k-points of its own for the field's response): 37 s on 16 vCPUs (Intel Xeon).", "pydefect, finite-size charge corrections, 8 runs: 1 to 2 s each on 4 vCPUs, summing to 11 s.", "Its runs, timed or not, include those on the perfect crystal, and any on an element, but not those behind its hull of competing phases."]}}